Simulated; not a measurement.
{"formula": "La3MnGaSe7", "space_group": "P6_3", "property": "magnetic ordering temperature, exchange couplings and magnons", "method": {"name": "r²SCAN linear response, with a classical Monte Carlo", "program": "The DFT code and UppASD 6.0.2"}, "notes": ["These values belong to the calculated collinear order, which may well not be the real one, and another order would have others.", "The spins are turned slightly, with all the electrons free to relax, and the energy is mapped on E = −Σ J e·e over pairs of unit vectors, so a positive J favours parallel spins.", "The magnons are from linear spin-wave theory without anisotropy.", "The Curie–Weiss temperature is much rougher than an ordering temperature, and can have the wrong sign where couplings compete.", "A coupling's neighbours are the number of such pairs that an atom of its first site has, on average.", "With the same couplings, quantum spins S would have mean-field and Curie–Weiss temperatures (S + 1)/S times as large as these classical ones.", "The remaining notes are on the crystal's structure and ground state.", "Without a U, the gap in r²SCAN+rVV10 of a compound with moments on an open d shell can be several times too narrow.", "r²SCAN+rVV10 can choose the wrong magnetic order, or give one to a crystal that really has none."], "caution": "Some of these results are doubtful; see the notes after them.", "values": {"neel_temperature_K": null, "mean_field_temperature_K": 292, "curie_weiss_temperature_K": -300, "model_keeps_the_order": true, "magnon_bandwidth_meV": 30, "fastest_magnon_speed_km_per_s": 15, "slowest_magnon_speed_km_per_s": 1.1, "mean_spins_with_what_they_induce_μB": {"Mn": 4.94}, "chief_couplings": [{"pair": "Mn–Mn", "distance_Å": 3.17, "neighbours": 2, "spins": "opposed", "J_meV": -38.0}, {"pair": "Mn–Mn", "distance_Å": 6.33, "neighbours": 2, "spins": "parallel", "J_meV": -0.49}, {"pair": "Mn–Mn", "distance_Å": 9.5, "neighbours": 2, "spins": "opposed", "J_meV": -0.22}, {"pair": "Mn–Mn", "distance_Å": 11.05, "neighbours": 12, "spins": "opposed", "J_meV": -0.03}]}, "structure": {"cell": {"a": 10.582, "c": 6.333}, "sites": [["La", "6c", 0.1472, 0.3749, 0], ["Mn", "2a", 0, 0, 0.2834], ["Ga", "2b", "1/3", "2/3", 0.4138], ["Se", "2b", "1/3", "2/3", 0.7867], ["Se", "6c", 0.0923, 0.5734, 0.2699], ["Se", "6c", 0.0955, 0.2395, 0.5421]], "relaxed_in": "r²SCAN+rVV10", "starting_structure": "a measured one from the Crystallography Open Database"}, "ground_state": {"method": "r²SCAN+rVV10", "program": "dft", "energy_above_hull_meV_per_atom": 0, "magnetic_order": "antiferromagnetic"}, "notes_on_the_results": {"notes": ["In this calculation it is an insulator.", "All of one atom's couplings add up to: Mn +75.4 meV. In such a sum each counts as positive where it favours this order. The model fades them out between 7 and 14 Å, and each sum is of the faded ones, though the chief couplings are given whole. In the model, parallel spins lie 76 meV per spin above this order, with the structure held.", "In the model this order is stable against every small turn, so no spiral, canting or other order lies lower.", "In a classical Monte Carlo (UppASD) it orders at 15 K, against 292 K in mean field. Its couplings of over a twentieth of the strongest join the spins only into chains. The Monte Carlo's figure then rests on what little holds the order together, and on the shape of the sample that was simulated, so it isn't given as a value. Whether and where the real crystal orders would also depend on quantum fluctuations and on the anisotropy, which is left out.", "The response is on a k-mesh of 45 points, with a smearing of 0.05 eV.", "For Cr, Mn, Fe and Ni, r²SCAN's couplings are usually too strong (judging by Alaei et al., arXiv:2504.15764). Classical spins order too low, which partly hides that in the temperature."]}, "run_times": {"this_property": ["r²SCAN single point (24 atoms, 45 k-points, spin-polarised, light settings): 25 s on 16 vCPUs (AMD EPYC).", "r²SCAN single point with exchange couplings (24 atoms, 45 k-points, spin-polarised): 7.5 min on 16 vCPUs (Intel Xeon).", "UppASD, classical Heisenberg Monte Carlo temperature scan with the model's ground state and spin waves (2 spins and 38 couplings per cell, supercells of some thousands of spins): 2.6 min on 2 vCPUs (AMD EPYC).", "Together these used 2.2 vCPU-hours."]}}